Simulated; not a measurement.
{"formula": "CaTiGeO5", "space_group": "C2/c", "property": "phonon spectrum", "method": {"name": "harmonic phonons by finite displacements in r²SCAN", "program": "Our DFT code for the forces and phonopy 4.13 for the interpolation, with our own scripts for the force constants and sums", "known_error": "In our tests of r²SCAN, 11 of 136 crystals with a measured structure had an imaginary mode, and in 7 crystals whose lowest mode was at 20i to 73i cm⁻¹, VASP's lay within 9 cm⁻¹ of it."}, "notes": ["The force constants are from frozen waves at 6 distinct wavevectors, on a superlattice that is at least 11 Å across.", "The LO–TO splitting is from Born charges and ε∞ found by perturbation theory in our DFT code with r²SCAN.", "The zone's boundary is listed only where a wave doubles the cell.", "The dispersion's lines are in the reciprocal axes of the conventional cell, and run from Γ up to the wave that doubles the primitive cell. A point with * is interpolated, which is least sure for the lowest branches, and can make a real mode imaginary. At ζ = 0 the longitudinal modes have their shift for that direction.", "A negative frequency is an imaginary one.", "Wavevectors q are in the reciprocal axes of the conventional cell. After ≡ comes the shortest equivalent one.", "The remaining notes are on the crystal's structure and ground state.", "In a wide-gap oxide of Ti, V, Nb, Ta, Mo or W, the gap in r²SCAN is typically 0 to 15% below the measured edge of absorption, by our tests."], "caution": "Some of these results are doubtful; see the notes after them.", "values": {"has_imaginary_modes": true, "most_imaginary_frequency_cm-1": -89, "most_imaginary_at": "Γ", "highest_frequency_cm-1": 889, "optical_frequencies_at_gamma_cm-1": [-89, 74, 110, 123, 144, 153, 162, 169, 196, 203, 206, 227, 243, 243, 263, 269, 270, 290, 305, 308, 308, 319, 332, 337, 372, 373, 395, 421, 428, 429, 438, 439, 466, 469, 494, 562, 686, 689, 713, 722, 743, 752, 821, 844, 882], "frequencies_at_zone_boundary_cm-1": {"q = (1, 0, 0) ≡ (0, 1, 0)": [-85, 77, 94, 107, 139, 142, 148, 153, 165, 169, 192, 206, 215, 221, 230, 237, 245, 248, 256, 269, 281, 287, 295, 307, 322, 339, 340, 384, 389, 398, 417, 417, 445, 452, 460, 473, 487, 503, 576, 677, 715, 739, 744, 756, 806, 825, 860, 868], "q = (1/2, 1/2, 0)": [-83, 80, 88, 112, 114, 133, 139, 152, 169, 175, 186, 191, 202, 205, 210, 239, 246, 246, 260, 262, 278, 285, 297, 320, 322, 333, 351, 377, 378, 414, 423, 425, 431, 452, 473, 484, 485, 489, 585, 699, 701, 728, 741, 745, 802, 836, 844, 885], "q = (0, 0, 1/2)": [76, 76, 86, 86, 137, 137, 142, 142, 180, 180, 197, 197, 218, 218, 228, 228, 248, 248, 295, 295, 311, 311, 317, 317, 330, 330, 374, 374, 400, 400, 404, 404, 434, 434, 464, 464, 508, 508, 675, 675, 704, 704, 734, 734, 827, 827, 881, 881], "q = (1/2, 1/2, 1/2)": [79, 99, 112, 116, 130, 133, 145, 177, 179, 183, 184, 190, 210, 212, 224, 245, 252, 263, 268, 284, 293, 296, 319, 320, 331, 355, 364, 370, 389, 400, 408, 426, 431, 433, 458, 468, 510, 531, 631, 661, 706, 724, 744, 758, 805, 818, 862, 887], "q = (1, 0, 1/2) ≡ (0, 1, 1/2)": [104, 104, 125, 125, 140, 140, 164, 164, 184, 184, 196, 196, 213, 213, 234, 234, 269, 269, 275, 275, 279, 279, 307, 307, 352, 352, 366, 366, 405, 405, 419, 419, 436, 436, 459, 459, 508, 508, 633, 633, 728, 728, 749, 749, 814, 814, 870, 870]}, "dispersion_cm-1": {"(ζ, 0, 0)": {"ζ = 0": [-89, 0, 0, 0, 74, 112, 123, 144, 153, 163, 169, 200, 203, 218, 227, 243, 243, 263, 270, 290, 300, 305, 308, 319, 332, 337, 363, 372, 395, 410, 421, 428, 438, 439, 453, 469, 494, 514, 562, 686, 713, 722, 736, 743, 821, 844, 852, 882], "ζ = 1/2*": [-85, 92, 95, 107, 117, 121, 157, 164, 167, 171, 190, 190, 196, 212, 213, 222, 230, 245, 260, 273, 284, 302, 303, 311, 324, 336, 353, 375, 394, 394, 414, 421, 439, 446, 455, 473, 482, 530, 572, 693, 713, 732, 736, 744, 806, 825, 853, 882], "ζ = 1": [-85, 77, 94, 107, 139, 142, 148, 153, 165, 169, 192, 206, 215, 221, 230, 237, 245, 248, 256, 269, 281, 287, 295, 307, 322, 339, 340, 384, 389, 398, 417, 417, 445, 452, 460, 473, 487, 503, 576, 677, 715, 739, 744, 756, 806, 825, 860, 868]}, "(0, ζ, 0)": {"ζ = 0": [-89, 0, 0, 0, 74, 110, 123, 144, 153, 162, 169, 196, 203, 207, 229, 243, 243, 263, 269, 290, 295, 305, 307, 310, 332, 337, 358, 373, 395, 418, 428, 429, 434, 439, 466, 469, 490, 494, 587, 686, 689, 722, 743, 752, 817, 838, 844, 882], "ζ = 1/4*": [-89, 20, 42, 76, 80, 106, 130, 142, 159, 167, 177, 194, 203, 207, 226, 232, 236, 257, 266, 291, 302, 305, 309, 313, 333, 336, 350, 370, 395, 420, 425, 428, 438, 438, 465, 477, 477, 500, 586, 682, 695, 723, 744, 751, 815, 835, 849, 880], "ζ = 1/2*": [-88, 39, 69, 100, 108, 136, 144, 154, 158, 181, 188, 190, 199, 203, 209, 230, 234, 248, 260, 284, 302, 305, 310, 313, 322, 342, 345, 370, 394, 413, 420, 428, 433, 443, 472, 475, 481, 498, 583, 679, 703, 728, 747, 750, 809, 832, 856, 875], "ζ = 1": [-85, 77, 94, 107, 139, 142, 148, 153, 165, 169, 192, 206, 215, 221, 230, 237, 245, 248, 256, 269, 281, 287, 295, 307, 322, 339, 340, 384, 389, 398, 417, 417, 445, 452, 460, 473, 487, 503, 576, 677, 715, 739, 744, 756, 806, 825, 860, 868]}, "(0, 0, ζ)": {"ζ = 0": [0, 0, 0, 74, 107, 123, 144, 146, 153, 169, 188, 196, 203, 215, 227, 243, 243, 263, 270, 288, 304, 305, 308, 319, 332, 337, 355, 372, 395, 406, 421, 428, 438, 439, 451, 469, 494, 562, 665, 686, 695, 713, 722, 743, 821, 844, 858, 882], "ζ = 1/4*": [40, 56, 81, 88, 107, 131, 135, 152, 172, 177, 194, 195, 212, 215, 227, 236, 243, 263, 267, 297, 301, 309, 310, 317, 334, 342, 361, 370, 389, 399, 415, 432, 435, 435, 449, 474, 499, 538, 668, 682, 698, 709, 727, 740, 823, 834, 869, 884], "ζ = 1/2": [76, 76, 86, 86, 137, 137, 142, 142, 180, 180, 197, 197, 218, 218, 228, 228, 248, 248, 295, 295, 311, 311, 317, 317, 330, 330, 374, 374, 400, 400, 404, 404, 434, 434, 464, 464, 508, 508, 675, 675, 704, 704, 734, 734, 827, 827, 881, 881]}}, "density_of_states": {"bin_width_cm-1": 50, "percent_of_modes": [0, 4, 9, 11, 11, 9, 10, 7, 10, 5, 3, 1, 1, 2, 7, 1, 4, 4], "percent_imaginary": 0.4}, "mean_frequency_cm-1": null, "zero_point_energy_meV_per_atom": null, "vibrational_entropy_J_per_K_mol_atoms": null, "isochoric_heat_capacity_J_per_K_mol_atoms": null}, "structure": {"cell": {"a": 6.67, "b": 8.881, "c": 7.133, "beta": 113.68}, "sites": [["Ca", "4e", 0, 0.3256, 0.25], ["Ti", "4a", 0, 0, 0], ["Ge", "4e", 0, 0.6815, 0.25], ["O", "4e", 0, 0.0669, 0.25], ["O", "8f", 0.1055, 0.2088, 0.6065], ["O", "8f", 0.1902, 0.4424, 0.921]], "relaxed_in": "r²SCAN", "starting_structure": "a calculated one from the Materials Project"}, "ground_state": {"method": "r²SCAN", "program": "our DFT code", "energy_above_hull_meV_per_atom": 0, "magnetic_order": "none"}, "notes_on_the_results": {"notes": ["There are imaginary modes at 3 of the 6 wavevectors that were calculated. The lowest calculated mode is 89i cm⁻¹ at Γ. It has 77% of its kinetic energy on Ti and 16% on O, and moves the atoms mostly along c. Ti moves furthest. So the crystal would distort at 0 K, unless zero-point motion prevents it. Heat can make such a structure stable, which harmonic phonons can't show.", "The optical frequencies at Γ are without the shift of the longitudinal modes, which takes none above the highest.", "The sums over the modes don't count as values, since they need every mode to be real. With every imaginary mode, which is 0.4% of all, taken as a real one of the same size, the sums over the zone give a mean frequency of 380 cm⁻¹, a zero-point energy of 70.7 meV per atom, and at 298 K an entropy of 18.5 and a heat capacity of 18.6 J/(K·mol of atoms). The lowest gap in the spectrum runs from 762 to 802 cm⁻¹."]}, "run_times": {"this_property": ["Our DFT code, r²SCAN single point, 31 runs (16 atoms, 96 k-points): 16 to 42 s each on 4 vCPUs (AMD EPYC), summing to 14 min.", "Our DFT code, r²SCAN single point, 92 runs (32 atoms, 48 k-points): 12 to 30 s each on 16 vCPUs, summing to 31 min.", "Our DFT code, r²SCAN DFPT permittivity and Born charges with their ground state (16 atoms, 48 k-points, further k-points of its own for the field's response): 25 s on 16 vCPUs (AMD EPYC).", "phonopy, phonon spectrum and thermal properties from given force constants (16 atoms): 5 s on 4 vCPUs (AMD EPYC).", "phonopy, phonon density of states from given force constants (16 atoms): 3 s on 4 vCPUs (AMD EPYC).", "phonopy, phonon dispersion from given force constants (16 atoms): 2 s on 4 vCPUs (AMD EPYC).", "Together these used 9.3 vCPU-hours."]}}